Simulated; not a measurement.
{"material": "amorphous SiO₂/largely crystalline HfO₂ with an oxide layer of 75% Dy and 25% Nb", "family": "dipole layers between amorphous silica and largely crystalline hafnia", "design": {"dopant": "Dy", "codopant": "Nb", "share": 25}, "added_cations_1e14_per_cm2": {"Dy": 5.44, "Nb": 1.81}, "method": "Learned potentials made this structure. NEP89 quenched the two films, and PET-MAD relaxed them, and then, with every mass set to 25 u, melted the middle of the stack at 5000 K, held it at 3200 K for 4.5 ps, cooled it to 1400 K in 9 ps and then to 100 K, and relaxed it. r²SCAN in our DFT code at 500 eV (PAW, Γ point, dipole correction) then relaxed it for up to 12 steps, towards 0.12 eV/Å. Atoms tagged 0 stayed where the potentials put them, and those tagged 2 moved as one body. The undoped stacks' and crystalline oxides' values were calculated beforehand in our DFT code, with the same PAW files. A threshold shift is the vacuum step of a blank, which is the same stack with a layer of HfO₂, less this stack's. The learned potential is poor for open 4f shells, so it melted Y in place of Dy, and only the DFT relaxation tells the two apart. There Dy is trivalent, with its 4f electrons held in the core, so their levels are left out of the gap.", "check_against_measurements": "This method missed its check: for six elements, differences between mean shifts were 0.32 V off, where 0.25 was allowed and predicting no change gives 0.44. That supports a large change's direction, and not its size. The other quantities are unchecked. Measured with Dy alone, in other stacks: about −0.25 V from a 1 nm cap, of which an unknown share reached the interface (Van Elshocht et al., Journal of Vacuum Science and Technology B 27, 209, 2009). No measured shift was compared for Nb.", "limits": "There is no silicon channel, gate metal or fixed charge, and the layer was put at the interface by hand. The potentials have no explicit long-range electrostatics. PET-MAD's energies favour large dipoles more than r²SCAN's do, so it probably exaggerates differences between layers. The slab's free faces can set its gap. The melt's height is fixed by an assumed volume for each oxide, which the added thickness mostly repeats.", "note": "This is one small glass. Its step scatters from glass to glass by 0.6 to 1.2 V, depending on the layer, so only the mean of many is a prediction. A state's shares are as our DFT code divides it among the atoms, and another division would give other shares.", "caution": "Some of these results are doubtful; see the notes after them.", "zero_of_the_shifts": "The blank only adds HfO₂ to HfO₂, which should shift nothing, yet its vacuum step lies 0.26 ± 0.05 V from that of the stack with no layer, for an unknown cause. So the zero of these shifts is unsure by about that much, and those from the blank were mostly more negative than the measured ones.", "threshold_shift_of_all_cells_V": {"mean": -0.32, "standard_error": 0.066, "cells": 128, "mean_from_the_stack_with_no_layer": -0.056}, "r2SCAN": {"vacuum_step_hafnia_less_silica_eV": -2.117, "slab_gap_eV": 3.725, "highest_filled_state_shares": {"O": 0.94, "Si": 0.03, "Hf": 0.02, "Dy": 0.01, "Nb": 0.0}, "lowest_empty_state_shares": {"O": 0.34, "Si": 0.0, "Hf": 0.12, "Dy": 0.03, "Nb": 0.52}, "threshold_shift_V": 0.887, "largest_force_left_eV_per_angstrom": 0.337, "dopants": {"Dy": {"effective_coordination_number": 4.97, "oxygen_bond_angstrom": 2.237, "share_of_its_oxygens_on_Si": 0.38, "share_of_its_oxygens_on_Hf": 0.46}, "Nb": {"effective_coordination_number": 4.49, "oxygen_bond_angstrom": 1.912, "share_of_its_oxygens_on_Si": 0.1, "share_of_its_oxygens_on_Hf": 0.6}}, "Si_O_Si_bridges": 43, "oxygens_on_one_Si": 10, "O_O_bonds": 0}, "structure_from_the_learned_potentials": {"cell_angstrom": [10.5, 10.5, 29.0], "elements": "O Si O O Si Si O O O O O Si O Si O Si O O Si O O O O Si Si O Si O Si O Si O O O Si Si O O Si O O O Si O Si O Si Si Si O O O Si Si O O O Si O O O O O O O Si O O O O O O O O O Hf Hf O O O O O O O O Hf O O O O O O O Hf O O O O O O Hf Hf O O O O Hf O Hf Hf O O O Hf Hf O O O O Hf O O O Hf O Hf O O O Hf Hf Hf O Hf O Hf O Hf Hf Hf Hf O O Hf Dy O O O O O O Dy O O Dy O Nb O Dy Dy Dy O O Nb O O", "tags": "1000001100100110001011011011110010101011100100010011000011100010000010102122111222221221122212122111122111111221111212211121222222222211112211111111111111111111111111", "positions_angstrom": [[8.35, 9.496, 9.525], [5.124, 1.172, 6.104], [5.323, 3.706, 8.442], [8.865, 1.651, 5.807], [7.66, 2.62, 6.326], [10.136, 1.412, 6.777], [7.932, 3.124, 12.203], [3.961, 0.583, 10.263], [8.237, 4.099, 6.074], [4.528, 6.225, 8.448], [9.938, 9.303, 11.515], [8.641, 9.618, 7.934], [7.549, 8.554, 5.083], [4.07, 1.253, 11.785], [3.027, 2.51, 11.768], [0.167, 6.698, 8.468], [8.772, 8.165, 7.232], [3.753, 8.69, 8.909], [3.011, 10.076, 9.36], [9.89, 0.076, 7.656], [9.668, 4.378, 9.927], [5.451, 1.866, 12.409], [0.75, 8.021, 7.672], [9.269, 5.692, 10.747], [1.003, 9.102, 11.72], [2.434, 0.303, 7.968], [8.398, 9.586, 11.148], [7.738, 5.752, 11.148], [2.309, 3.59, 10.828], [3.318, 4.307, 9.812], [5.025, 7.752, 8.493], [9.002, 6.321, 5.264], [6.461, 1.98, 10.143], [10.246, 2.674, 7.806], [0.499, 10.181, 14.646], [6.013, 2.256, 8.639], [9.477, 9.603, 14.869], [3.163, 4.462, 7.045], [10.155, 2.92, 9.43], [9.965, 5.721, 12.306], [7.872, 0.493, 11.765], [3.552, 1.296, 5.724], [1.809, 5.321, 6.743], [3.791, 0.148, 12.923], [9.44, 5.14, 6.292], [1.423, 5.681, 8.296], [2.34, 0.419, 6.358], [1.088, 6.052, 12.494], [8.935, 7.883, 5.624], [7.305, 10.165, 7.21], [1.82, 9.679, 10.44], [1.246, 9.802, 13.189], [4.047, 4.688, 8.437], [1.264, 8.144, 6.123], [5.156, 1.198, 7.742], [0.493, 4.634, 6.022], [6.01, 7.831, 9.746], [7.804, 1.981, 11.101], [9.129, 1.9, 10.118], [9.471, 5.82, 7.77], [0.996, 1.225, 5.952], [10.416, 8.448, 5.219], [1.784, 4.831, 11.73], [2.024, 6.709, 5.876], [6.22, 2.295, 5.614], [6.49, 9.203, 6.161], [7.465, 2.416, 7.93], [5.609, 8.139, 7.017], [10.068, 6.907, 9.96], [2.268, 9.375, 5.836], [1.156, 2.792, 10.023], [5.518, 10.246, 5.427], [4.444, 4.976, 23.867], [5.576, 1.515, 20.306], [6.928, 10.224, 22.1], [8.403, 3.225, 23.487], [4.544, 6.677, 19.791], [7.575, 7.683, 16.646], [5.833, 9.753, 14.681], [1.678, 3.222, 22.101], [4.446, 8.474, 23.864], [6.925, 3.226, 22.104], [9.65, 3.233, 21.899], [4.446, 1.475, 23.864], [0.19, 4.9, 20.172], [5.813, 4.976, 22.394], [4.403, 10.227, 21.907], [8.483, 5.582, 18.708], [5.835, 6.864, 18.294], [1.678, 6.722, 22.103], [2.004, 1.47, 23.914], [9.698, 1.477, 23.853], [1.602, 9.458, 15.617], [0.565, 4.972, 22.386], [8.422, 8.357, 19.556], [7.258, 8.476, 23.915], [2.003, 4.969, 23.916], [8.336, 2.716, 18.019], [5.516, 4.881, 20.315], [2.926, 10.46, 18.091], [9.509, 10.187, 19.691], [0.568, 8.471, 22.384], [4.4, 6.727, 21.909], [8.308, 1.388, 20.151], [5.603, 10.268, 18.328], [8.662, 5.145, 15.729], [1.725, 1.453, 18.636], [7.5, 1.829, 15.071], [4.145, 10.129, 19.741], [0.568, 1.471, 22.383], [7.259, 1.474, 23.914], [5.462, 2.873, 18.171], [0.435, 3.136, 18.183], [6.812, 8.627, 18.398], [4.296, 3.223, 19.8], [2.004, 8.473, 23.915], [6.991, 6.516, 13.748], [6.927, 6.724, 22.105], [1.681, 10.222, 22.098], [9.835, 6.788, 19.734], [4.519, 1.968, 15.48], [3.334, 7.573, 16.118], [9.697, 4.977, 23.86], [9.512, 3.082, 19.67], [9.698, 8.473, 23.855], [8.404, 6.723, 23.488], [4.398, 3.23, 21.909], [9.651, 6.726, 21.899], [7.256, 4.974, 23.917], [3.149, 3.221, 23.493], [8.404, 10.223, 23.485], [5.815, 1.474, 22.393], [9.654, 10.225, 21.899], [3.15, 10.221, 23.49], [0.337, 8.558, 20.21], [4.369, 3.626, 16.494], [0.32, 1.518, 20.207], [1.624, 4.825, 18.249], [3.15, 6.721, 23.493], [5.816, 8.475, 22.392], [6.853, 1.464, 18.71], [3.119, 5.151, 19.514], [3.262, 8.252, 19.387], [5.849, 1.221, 14.247], [3.565, 9.271, 14.483], [8.091, 10.407, 17.976], [0.363, 1.236, 15.05], [1.481, 5.997, 14.06], [4.332, 4.7, 14.672], [3.053, 1.464, 20.136], [3.995, 7.312, 13.511], [9.138, 1.258, 16.307], [5.656, 8.531, 20.264], [0.261, 10.496, 18.113], [1.81, 8.62, 17.668], [2.68, 5.006, 16.563], [3.248, 6.168, 14.846], [2.971, 3.029, 18.072], [7.615, 8.475, 14.462], [6.108, 7.043, 11.708], [8.149, 4.762, 13.545], [6.05, 4.78, 16.615], [0.694, 6.658, 18.188], [7.542, 5.752, 17.035], [7.541, 8.577, 12.096], [1.411, 7.525, 11.914]]}, "structure_after_r2SCAN": {"cell_angstrom": [10.5, 10.5, 29.0], "elements": "O Si O O Si Si O O O O O Si O Si O Si O O Si O O O O Si Si O Si O Si O Si O O O Si Si O O Si O O O Si O Si O Si Si Si O O O Si Si O O O Si O O O O O O O Si O O O O O O O O O Hf Hf O O O O O O O O Hf O O O O O O O Hf O O O O O O Hf Hf O O O O Hf O Hf Hf O O O Hf Hf O O O O Hf O O O Hf O Hf O O O Hf Hf Hf O Hf O Hf O Hf Hf Hf Hf O O Hf Dy O O O O O O Dy O O Dy O Nb O Dy Dy Dy O O Nb O O", "tags": "1000001100100110001011011011110010101011100100010011000011100010000010102122111222221221122212122111122111111221111212211121222222222211112211111111111111111111111111", "positions_angstrom": [[8.418, 9.471, 9.516], [5.124, 1.172, 6.104], [5.323, 3.706, 8.442], [8.865, 1.651, 5.807], [7.66, 2.62, 6.326], [10.136, 1.412, 6.777], [7.995, 2.876, 12.196], [3.946, 0.639, 10.181], [8.237, 4.099, 6.074], [4.528, 6.225, 8.448], [10.05, 9.466, 11.546], [8.641, 9.618, 7.934], [7.549, 8.554, 5.083], [4.139, 1.257, 11.709], [2.964, 2.405, 11.81], [0.167, 6.698, 8.468], [8.772, 8.165, 7.232], [3.753, 8.69, 8.909], [3.035, 10.085, 9.31], [9.89, 0.076, 7.656], [9.672, 4.283, 9.945], [5.457, 2.03, 12.25], [0.75, 8.021, 7.672], [9.241, 5.602, 10.753], [1.1, 9.08, 11.608], [2.434, 0.303, 7.968], [8.511, 9.504, 11.11], [7.694, 5.548, 11.125], [2.306, 3.491, 10.806], [3.328, 4.207, 9.794], [5.025, 7.752, 8.493], [9.002, 6.321, 5.264], [6.509, 1.846, 10.087], [10.246, 2.674, 7.806], [1.023, 9.918, 14.468], [6.013, 2.256, 8.639], [9.928, 9.557, 14.568], [3.163, 4.462, 7.045], [10.174, 2.843, 9.43], [9.939, 5.676, 12.297], [7.769, 0.343, 11.753], [3.552, 1.296, 5.724], [1.809, 5.321, 6.743], [4.284, -0.044, 12.694], [9.44, 5.14, 6.292], [1.423, 5.681, 8.296], [2.34, 0.419, 6.358], [1.067, 5.99, 12.414], [8.935, 7.883, 5.624], [7.305, 10.165, 7.21], [1.822, 9.621, 10.292], [1.63, 9.86, 12.936], [4.047, 4.688, 8.437], [1.264, 8.144, 6.123], [5.156, 1.198, 7.742], [0.493, 4.634, 6.022], [6.051, 7.867, 9.704], [7.842, 1.84, 11.017], [9.178, 1.752, 10.088], [9.471, 5.82, 7.77], [0.996, 1.225, 5.952], [10.416, 8.448, 5.219], [1.737, 4.768, 11.62], [2.024, 6.709, 5.876], [6.22, 2.295, 5.614], [6.49, 9.203, 6.161], [7.465, 2.416, 7.93], [5.609, 8.139, 7.017], [10.009, 6.848, 9.955], [2.268, 9.375, 5.836], [1.172, 2.676, 10.001], [5.518, 10.246, 5.427], [4.887, 4.521, 23.18], [5.972, 1.077, 19.61], [7.371, 9.77, 21.412], [8.846, 2.77, 22.799], [4.965, 6.22, 19.12], [8.173, 7.253, 16.244], [6.256, 9.456, 14.339], [2.121, 2.767, 21.413], [4.889, 8.019, 23.176], [7.368, 2.771, 21.416], [10.094, 2.779, 21.212], [4.889, 1.02, 23.177], [0.68, 4.446, 19.528], [6.256, 4.521, 21.707], [4.847, 9.772, 21.22], [8.887, 5.002, 18.261], [6.308, 6.361, 17.626], [2.122, 6.267, 21.416], [2.447, 1.015, 23.227], [10.141, 1.022, 23.165], [1.983, 8.824, 15.184], [1.008, 4.517, 21.698], [8.853, 7.919, 18.986], [7.701, 8.021, 23.228], [2.446, 4.515, 23.228], [8.683, 2.384, 17.423], [5.933, 4.444, 19.646], [3.354, 9.985, 17.395], [9.91, 9.775, 19.062], [1.011, 8.016, 21.696], [4.843, 6.272, 21.221], [8.699, 0.987, 19.485], [6.021, 9.835, 17.653], [9.185, 4.94, 15.302], [2.119, 0.997, 17.853], [7.87, 1.401, 14.752], [4.556, 9.722, 19.049], [1.012, 1.016, 21.695], [7.702, 1.019, 23.226], [5.888, 2.583, 17.531], [0.781, 2.695, 17.489], [7.26, 8.211, 17.821], [4.668, 2.801, 19.114], [2.447, 8.018, 23.227], [7.038, 6.478, 13.656], [7.37, 6.27, 21.417], [2.124, 9.768, 21.41], [10.251, 6.325, 19.099], [4.958, 1.597, 14.982], [3.874, 7.163, 15.753], [10.14, 4.522, 23.172], [9.906, 2.696, 19.025], [10.142, 8.018, 23.168], [8.847, 6.268, 22.8], [4.842, 2.775, 21.222], [10.094, 6.271, 21.211], [7.7, 4.52, 23.23], [3.592, 2.766, 22.806], [8.848, 9.768, 22.797], [6.259, 1.019, 21.705], [10.097, 9.771, 21.211], [3.594, 9.766, 22.803], [0.802, 8.084, 19.51], [4.816, 3.296, 15.813], [0.742, 1.089, 19.509], [2.007, 4.351, 17.586], [3.593, 6.266, 22.806], [6.26, 8.02, 21.705], [7.229, 1.074, 18.027], [3.538, 4.723, 18.834], [3.689, 7.827, 18.83], [6.31, 0.898, 13.679], [4.051, 9.035, 14.268], [8.512, 9.996, 17.388], [1.203, 0.872, 15.19], [1.686, 5.925, 13.903], [4.728, 4.506, 14.071], [3.444, 1.02, 19.397], [4.214, 7.179, 13.07], [9.614, 0.986, 15.869], [6.1, 8.062, 19.585], [0.676, 9.979, 17.53], [2.123, 8.131, 17.258], [3.074, 4.604, 15.942], [3.57, 5.925, 14.395], [3.367, 2.611, 17.396], [8.056, 8.274, 14.199], [6.138, 6.975, 11.632], [7.86, 4.55, 13.514], [6.685, 4.27, 15.681], [1.041, 6.153, 17.531], [7.964, 5.304, 16.586], [7.788, 8.348, 11.944], [1.348, 7.481, 11.832]]}, "notes_on_the_results": {"known_limit": "Where our DFT code holds a lanthanide's 4f shell in the core, it uses pslibrary's PAW files with an added f projector. That projector was set by agreement with VASP, so a repeat in VASP isn't wholly independent. "}, "run_times": ["melt and quench of 2 cells with the learned potential PET-MAD, 64 runs (166 atoms): 2,020 to 5,031 s each on 4 vCPUs (AMD EPYC, Intel Xeon).", "r²SCAN relaxation in our DFT code, 128 runs (166 atoms): 117 to 952 s each on 16 vCPUs (AMD EPYC, Intel Xeon).", "HSE06 single point in our DFT code, 4 runs (166 atoms): 514 to 1,185 s each on 16 vCPUs (AMD EPYC, Intel Xeon)."]}